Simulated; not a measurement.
{"material": "amorphous SiO₂/largely crystalline HfO₂ with an oxide layer of 50% Pb and 50% Ti", "family": "dipole layers between amorphous silica and largely crystalline hafnia", "design": {"dopant": "Ti", "codopant": "Pb", "share": 50}, "added_cations_1e14_per_cm2": {"Pb": 3.63, "Ti": 3.63}, "method": "Learned potentials made this structure. NEP89 quenched the two films, and PET-MAD relaxed them, and then, with every mass set to 25 u, melted the middle of the stack at 5000 K, held it at 3200 K for 4.5 ps, cooled it to 1400 K in 9 ps and then to 100 K, and relaxed it. r²SCAN at 500 eV (PAW, Γ point, dipole correction) then relaxed it for up to 12 steps, towards 0.12 eV/Å. Atoms tagged 0 stayed where the potentials put them, and those tagged 2 moved as one body. The undoped stacks' and crystalline oxides' values were calculated beforehand in the DFT code, with the same PAW files. A threshold shift is the vacuum step of a blank, which is the same stack with a layer of HfO₂, less this stack's.", "check_against_measurements": "This method missed its check: for six elements, differences between mean shifts were 0.32 V off, where 0.25 was allowed and predicting no change gives 0.44. That supports a large change's direction, and not its size. The other quantities are unchecked. No measured shift was compared for Pb. Measured with Ti alone, in other stacks: about +0.25 V for 1 nm of its oxide (Maeng et al., Applied Physics Letters 96, 082905, 2010).", "limits": "There is no silicon channel, gate metal or fixed charge, and the layer was put at the interface by hand. The potentials have no explicit long-range electrostatics. PET-MAD's energies favour large dipoles more than r²SCAN's do, so it probably exaggerates differences between layers. The slab's free faces can set its gap. The melt's height is fixed by an assumed volume for each oxide, which the added thickness mostly repeats.", "note": "This is one small glass. Its step scatters from glass to glass by 0.6 to 1.2 V, depending on the layer, so only the mean of many is a prediction. A state's shares are as the DFT code divides it among the atoms, and another division would give other shares.", "zero_of_the_shifts": "The blank only adds HfO₂ to HfO₂, which should shift nothing, yet its vacuum step lies 0.26 ± 0.05 V from that of the stack with no layer, for an unknown cause. So the zero of these shifts is unsure by about that much, and those from the blank were mostly more negative than the measured ones.", "threshold_shift_of_all_cells_V": {"mean": -0.456, "standard_error": 0.061, "cells": 127, "mean_from_the_stack_with_no_layer": -0.196}, "r2SCAN": {"vacuum_step_hafnia_less_silica_eV": -0.253, "slab_gap_eV": 2.979, "highest_filled_state_shares": {"O": 0.95, "Si": 0.0, "Hf": 0.05, "Pb": 0.0, "Ti": 0.0}, "lowest_empty_state_shares": {"O": 0.25, "Si": 0.01, "Hf": 0.01, "Pb": 0.01, "Ti": 0.72}, "threshold_shift_V": -1.365, "largest_force_left_eV_per_angstrom": 0.499, "dopants": {"Pb": {"effective_coordination_number": 3.68, "oxygen_bond_angstrom": 2.36, "share_of_its_oxygens_on_Si": 0.46, "share_of_its_oxygens_on_Hf": 0.62}, "Ti": {"effective_coordination_number": 4.37, "oxygen_bond_angstrom": 1.866, "share_of_its_oxygens_on_Si": 0.38, "share_of_its_oxygens_on_Hf": 0.5}}, "Si_O_Si_bridges": 42, "oxygens_on_one_Si": 12, "O_O_bonds": 0}, "structure_from_the_learned_potentials": {"cell_angstrom": [10.5, 10.5, 30.0], "elements": "O O O O O O Si Si O Si Si O Si Si O O O Si O O O O O Si O Si O O O O O O Si O O Si Si Si O Si O O O O Si O O O Si O O Si Si Si O Si O O O Si O Si O O O Si O O O Si O O O Hf O Hf O O Hf O O O O O Hf Hf O O O O O O Hf O Hf O O O O Hf O O O O O O Hf Hf Hf Hf O O Hf O O O Hf Hf O O O Hf O O O Hf Hf Hf O Hf O O O Hf Hf O O Hf O O O O O Hf O Pb O O Pb O Pb Ti O Pb Ti Ti O O O O O O O Ti", "tags": "01001011010111000000111110000110010111011001010100001110001000111111111121122112221212221211211211112221111212112222212221212222212112111211211111111111111111111111", "positions_angstrom": [[6.141, 8.973, 7.782], [10.285, 3.74, 12.706], [9.391, 1.949, 9.542], [10.166, 5.298, 6.736], [1.205, 7.797, 10.271], [6.963, 2.756, 8.894], [8.339, 3.208, 9.662], [0.733, 9.633, 13.589], [1.742, 6.793, 5.964], [4.623, 8.913, 10.969], [8.683, 5.002, 7.342], [8.532, 0.06, 11.614], [8.664, 3.93, 12.681], [2.134, 4.954, 15.634], [5.403, 3.307, 6.937], [3.148, 7.397, 8.141], [1.824, 9.548, 8.465], [3.17, 6.574, 6.736], [3.683, 3.306, 8.914], [4.172, 9.455, 9.531], [6.035, 9.557, 11.46], [0.191, 9.329, 17.031], [9.448, 6.785, 10.883], [3.424, 3.327, 10.565], [4.619, 7.253, 10.873], [0.199, 6.823, 6.486], [8.494, 9.266, 7.058], [4.538, 7.1, 6.008], [6.724, 8.22, 5.487], [3.438, 1.77, 11.15], [1.81, 5.221, 18.904], [7.877, 6.436, 7.121], [0.592, 8.653, 9.052], [2.048, 3.85, 11.295], [10.077, 9.801, 9.535], [8.999, 0.384, 10.052], [0.366, 7.272, 11.532], [7.416, 9.56, 12.321], [7.638, 0.006, 9.296], [8.065, 6.576, 11.7], [1.972, 6.554, 15.891], [3.407, 5.007, 6.988], [8.854, 4.558, 8.915], [1.083, 6.045, 12.253], [5.357, 8.448, 6.425], [8.341, 5.51, 12.875], [4.016, 9.436, 6.767], [3.636, 1.229, 13.689], [8.147, 7.855, 6.276], [7.968, 3.675, 6.656], [6.979, 1.038, 6.949], [7.304, 10.127, 7.77], [2.986, 0.65, 12.319], [5.292, 5.81, 10.394], [7.164, 9.845, 13.923], [4.506, 4.257, 7.903], [0.11, 7.644, 7.888], [5.345, 5.358, 8.817], [7.802, 7.998, 12.365], [3.329, 9.028, 8.215], [9.567, 7.525, 5.508], [6.842, 2.643, 7.284], [8.099, 3.456, 11.231], [7.81, 2.088, 18.438], [3.577, 9.637, 12.007], [8.722, 6.824, 17.253], [4.531, 4.492, 11.085], [1.792, 9.14, 14.715], [6.844, 6.012, 10.806], [1.223, 4.482, 12.559], [0.249, 8.456, 12.591], [1.402, 0.346, 12.655], [10.483, 3.605, 24.512], [3.511, 9.291, 19.11], [1.76, 7.974, 18.681], [10.481, 10.295, 22.986], [5.231, 9.177, 22.699], [6.896, 5.338, 20.729], [5.291, 6.719, 20.366], [5.231, 6.455, 22.5], [5.232, 3.925, 22.69], [6.979, 3.606, 24.509], [5.122, 2.837, 18.84], [8.731, 9.18, 22.693], [5.237, 1.463, 20.382], [6.981, 5.044, 22.98], [10.484, 6.411, 24.451], [10.479, 1.162, 24.463], [6.977, 2.681, 20.625], [1.73, 9.175, 22.694], [0.037, 5.35, 20.88], [1.766, 0.069, 18.912], [1.73, 7.703, 24.083], [3.5, 0.051, 20.817], [3.496, 3.984, 19.308], [8.732, 3.93, 22.697], [7.524, 9.81, 17.039], [5.27, 8.042, 18.668], [10.243, 2.094, 17.492], [6.946, 9.312, 19.093], [5.239, 1.204, 22.502], [8.731, 6.458, 22.497], [3.478, 8.851, 24.513], [6.974, 0.078, 20.791], [3.521, 5.311, 20.868], [8.805, 4.599, 19.202], [6.873, 4.04, 18.82], [1.731, 2.456, 24.088], [8.788, 6.397, 20.363], [5.23, 7.704, 24.086], [3.442, 2.585, 20.755], [3.668, 4.46, 15.95], [10.483, 5.042, 22.98], [3.482, 6.409, 24.455], [1.736, 6.452, 22.497], [10.479, 8.853, 24.51], [3.481, 10.29, 22.985], [0.118, 9.22, 19.17], [6.98, 6.412, 24.454], [6.982, 8.854, 24.512], [8.732, 1.21, 22.502], [1.66, 1.468, 20.385], [1.733, 3.923, 22.693], [8.567, 7.714, 15.854], [3.482, 3.603, 24.51], [3.482, 5.041, 22.98], [8.73, 7.708, 24.082], [5.233, 2.458, 24.084], [3.484, 1.161, 24.454], [8.663, 1.563, 20.46], [1.727, 1.203, 22.505], [7.067, 7.834, 20.48], [3.505, 7.815, 20.531], [6.981, 10.296, 22.987], [0.168, 4.113, 18.359], [10.473, 7.787, 20.566], [5.054, 5.364, 18.757], [8.732, 2.457, 24.089], [3.253, 9.195, 16.964], [0.078, 0.06, 20.881], [6.986, 1.163, 24.462], [2.017, 2.72, 18.647], [10.394, 2.576, 20.144], [1.708, 6.634, 20.371], [2.021, 4.425, 13.99], [4.471, 3.442, 14.052], [5.243, 0.021, 18.902], [8.885, 10.426, 19.082], [1.752, 1.641, 16.706], [7.815, 3.196, 13.814], [4.792, 10.279, 15.069], [8.406, 9.5, 15.371], [8.375, 1.167, 15.689], [5.26, 6.531, 16.813], [1.709, 8.375, 16.461], [8.799, 0.996, 17.484], [7.023, 3.799, 16.712], [8.883, 7.822, 18.604], [5.589, 1.872, 15.328], [7.284, 6.152, 17.658], [9.872, 10.011, 14.382], [1.115, 3.981, 16.428], [9.961, 5.809, 17.296], [7.24, 2.59, 15.455]]}, "structure_after_r2SCAN": {"cell_angstrom": [10.5, 10.5, 30.0], "elements": "O O O O O O Si Si O Si Si O Si Si O O O Si O O O O O Si O Si O O O O O O Si O O Si Si Si O Si O O O O Si O O O Si O O Si Si Si O Si O O O Si O Si O O O Si O O O Si O O O Hf O Hf O O Hf O O O O O Hf Hf O O O O O O Hf O Hf O O O O Hf O O O O O O Hf Hf Hf Hf O O Hf O O O Hf Hf O O O Hf O O O Hf Hf Hf O Hf O O O Hf Hf O O Hf O O O O O Hf O Pb O O Pb O Pb Ti O Pb Ti Ti O O O O O O O Ti", "tags": "01001011010111000000111110000110010111011001010100001110001000111111111121122112221212221211211211112221111212112222212221212222212112111211211111111111111111111111", "positions_angstrom": [[6.141, 8.973, 7.782], [10.347, 3.722, 12.751], [9.391, 1.949, 9.542], [10.166, 5.298, 6.736], [1.261, 7.758, 10.207], [6.963, 2.756, 8.894], [8.345, 3.208, 9.67], [0.972, 9.625, 13.433], [1.742, 6.793, 5.964], [4.699, 8.909, 10.943], [8.683, 5.002, 7.342], [8.599, 0.086, 11.581], [8.72, 3.923, 12.703], [2.414, 5.028, 15.458], [5.403, 3.307, 6.937], [3.148, 7.397, 8.141], [1.824, 9.548, 8.465], [3.17, 6.574, 6.736], [3.683, 3.306, 8.914], [4.172, 9.455, 9.531], [6.135, 9.536, 11.363], [0.633, 9.405, 16.755], [9.522, 6.733, 10.815], [3.468, 3.316, 10.554], [4.683, 7.253, 10.861], [0.199, 6.823, 6.486], [8.494, 9.266, 7.058], [4.538, 7.1, 6.008], [6.724, 8.22, 5.487], [3.597, 1.768, 11.101], [2.403, 5.375, 18.577], [7.877, 6.436, 7.121], [0.592, 8.653, 9.052], [2.055, 3.758, 11.238], [10.077, 9.801, 9.535], [9.015, 0.398, 10.028], [0.441, 7.215, 11.473], [7.509, 9.538, 12.221], [7.638, 0.006, 9.296], [8.142, 6.536, 11.64], [2.282, 6.635, 15.624], [3.407, 5.007, 6.988], [8.854, 4.558, 8.915], [1.149, 5.983, 12.174], [5.357, 8.448, 6.425], [8.432, 5.521, 12.851], [4.016, 9.436, 6.767], [3.719, 1.274, 13.646], [8.147, 7.855, 6.276], [7.968, 3.675, 6.656], [6.979, 1.038, 6.949], [7.304, 10.127, 7.77], [3.126, 0.675, 12.267], [5.328, 5.802, 10.395], [7.343, 9.82, 13.811], [4.506, 4.257, 7.903], [0.11, 7.644, 7.888], [5.345, 5.358, 8.817], [7.898, 7.982, 12.251], [3.329, 9.028, 8.215], [9.567, 7.525, 5.508], [6.842, 2.643, 7.284], [8.152, 3.461, 11.238], [7.976, 2.328, 17.491], [3.731, 9.654, 12.021], [9.206, 7.026, 17.127], [4.546, 4.502, 11.079], [2.128, 9.169, 14.464], [6.886, 5.968, 10.794], [1.298, 4.431, 12.525], [0.394, 8.425, 12.51], [1.529, 0.355, 12.458], [11.009, 3.673, 24.159], [4.041, 9.38, 18.77], [2.233, 8.127, 18.367], [11.008, 10.364, 22.634], [5.758, 9.245, 22.347], [7.396, 5.378, 20.385], [5.797, 6.825, 20.026], [5.757, 6.523, 22.147], [5.758, 3.994, 22.337], [7.506, 3.674, 24.157], [5.601, 2.951, 18.529], [9.258, 9.249, 22.341], [5.757, 1.551, 20.032], [7.508, 5.112, 22.628], [11.01, 6.48, 24.099], [11.006, 1.23, 24.111], [7.553, 2.672, 20.093], [2.257, 9.244, 22.342], [0.548, 5.395, 20.43], [2.259, 0.199, 18.551], [2.257, 7.771, 23.731], [3.998, 0.131, 20.467], [4.005, 4.105, 18.997], [9.259, 3.999, 22.345], [7.958, 9.907, 16.749], [5.791, 8.19, 18.407], [10.62, 2.217, 17.374], [7.448, 9.406, 18.836], [5.766, 1.273, 22.15], [9.258, 6.526, 22.145], [4.005, 8.92, 24.161], [7.479, 0.144, 20.497], [4.053, 5.408, 20.547], [9.258, 4.404, 18.912], [7.316, 4.155, 18.474], [2.258, 2.525, 23.736], [9.258, 6.449, 19.936], [5.757, 7.773, 23.734], [3.976, 2.676, 20.444], [3.948, 4.532, 15.77], [11.01, 5.11, 22.628], [4.008, 6.477, 24.103], [2.262, 6.521, 22.145], [11.006, 8.921, 24.158], [4.008, 10.358, 22.633], [0.56, 9.368, 18.858], [7.507, 6.48, 24.102], [7.508, 8.922, 24.16], [9.259, 1.278, 22.15], [2.254, 1.542, 20.068], [2.26, 3.992, 22.341], [8.976, 7.687, 15.646], [4.009, 3.671, 24.158], [4.009, 5.11, 22.628], [9.257, 7.776, 23.73], [5.759, 2.526, 23.732], [4.01, 1.229, 24.102], [9.283, 1.702, 20.179], [2.254, 1.272, 22.153], [7.59, 7.887, 20.202], [3.995, 7.909, 20.19], [7.508, 10.364, 22.635], [0.694, 4.219, 18.312], [10.931, 7.861, 20.188], [5.523, 5.489, 18.426], [9.258, 2.526, 23.736], [3.695, 9.305, 16.649], [0.573, 0.156, 20.532], [7.512, 1.231, 24.11], [2.503, 2.844, 18.372], [11.023, 2.702, 20.001], [2.216, 6.764, 20.02], [2.23, 4.412, 13.861], [4.771, 3.384, 13.936], [5.735, 0.167, 18.55], [9.316, 10.718, 18.736], [2.087, 1.745, 16.462], [7.806, 3.232, 13.804], [4.974, 10.17, 14.834], [8.667, 9.482, 15.131], [8.744, 1.291, 15.29], [5.888, 6.268, 16.351], [2.114, 8.432, 16.247], [9.206, 1.148, 17.029], [6.945, 4.242, 16.295], [9.238, 8.19, 18.328], [5.774, 1.818, 15.321], [7.875, 6.239, 17.642], [10.165, 10.04, 14.263], [1.362, 4.138, 16.29], [10.503, 6.168, 17.564], [7.367, 2.6, 15.527]]}, "run_times": ["melt and quench of 2 cells with the learned potential PET-MAD, 64 runs (164 atoms): 3,334 to 6,077 s each on 4 vCPUs (AMD EPYC).", "r²SCAN relaxation, 127 runs (164 atoms): 115 to 1,108 s each on 16 vCPUs (AMD EPYC, Intel Xeon).", "HSE06 single point, 4 runs (164 atoms): 477 to 693 s each on 16 vCPUs (AMD EPYC)."]}